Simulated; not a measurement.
{"formula": "PtP2S6", "space_group": "C2", "property": "refractive index and optical absorption", "method": {"name": "r²SCAN+rVV10 by independent particles, moved to HSE06's gap, without excitons, local fields, phonons or spin–orbit coupling", "program": "dft", "known_error": "In our tests on 54 crystals with direct gaps over 1.2 eV, it missed the refractive index measured below the gap by 3% on average, while Abbe numbers were about a quarter too high, and absorption near the edge was often only half the measured."}, "notes": ["Local fields would lower the index and the absorption most for light polarised perpendicular to its layers. In our tests on four layered semiconductors, that index less the one within the layers was 0.2 to 0.6 too high, so a large birefringence may be half the real one, and a small one many times too small or of the wrong sign. If p, d or f levels of Pt form a band edge, spin–orbit coupling mixes them, which can brighten a weak or forbidden transition, though not one that parity forbids.", "The onsets share the error of HSE06's gap. In our tests on nine compounds of Pd, Pt or Ir without moments, none an oxide, fluoride or chloride, HSE06 missed the measured gap by 0.3 eV on average, either way.", "Coordinates of k are in the reciprocal axes of the conventional cell.", "The remaining notes are on the crystal's structure and ground state.", "The gap in r²SCAN+rVV10 is typically 20 to 30% too narrow, by our tests."], "values": {"refractive_index_at_long_wavelengths": 2.97, "electronic_permittivity": 8.81, "refractive_index_at_589_nm": 3.78, "refractive_index_at_589_nm_by_polarisation": {"perpendicular to the ab plane": 3.21, "along a": 3.98, "along b": 4.08}, "birefringence_at_long_wavelengths": 0.465, "birefringence_at_589_nm": 0.879, "abbe_number": null, "onset_of_direct_absorption_at_1_per_μm_eV": 2.16, "onset_above_band_gap_eV": 0.25, "onset_of_direct_absorption_at_10_per_μm_eV": 2.3, "direct_absorption_at_589_nm_per_μm": 0, "efficiency_of_an_ideal_solar_cell_0.5_μm_thick_by_direct_absorption_percent": 16.8}, "structure": {"cell": {"a": 5.784, "b": 10.016, "c": 6.705, "beta": 106.22}, "sites": [["Pt", "2a", 0, 0, 0], ["P", "4c", 0.0548, 0.6667, 0.1679], ["S", "4c", 0.2378, 0.8411, 0.2447], ["S", "4c", 0.2372, 0.1596, 0.2427], ["S", "4c", 0.2398, -0.0002, 0.7568]], "relaxed_in": "r²SCAN+rVV10", "starting_structure": "a calculated one from the Alexandria database"}, "ground_state": {"method": "r²SCAN+rVV10", "program": "dft", "energy_above_hull_meV_per_atom": 8, "magnetic_order": "none"}, "notes_on_the_results": {"notes": ["Every transition is moved up by 0.68 eV, which makes the least direct gap 2.14 eV, as in HSE06. The band gap in HSE06 is 1.91 eV, and without phonons nothing is absorbed between the two.", "The transition across r²SCAN+rVV10's least direct gap, at a point near k = (0, 0.71, 0.5), is weak: its Kane energy 2|p|²/m is 0.01 eV, as a mean over polarisations. The first transition at that point whose mean Kane energy is 1 eV or more lies 1.64 eV higher.", "The polarisations' onsets lie close together: their spread, from where one reaches 1 per μm to where all do, is 0.08 eV.", "Up to 9 eV, the mean ε₂, smoothed, has peaks of 11 at 2.8 eV, 8.2 at 6.0 eV and 8.1 at 7.1 eV.", "The mean index rises by 0.1368 from 656 to 486 nm, for an Abbe number of 20.4, which doesn't count, since the crystal absorbs at or near those wavelengths.", "Sunlight (AM1.5G) offers 16.7 mA/cm² above the band gap of 1.91 eV, of which a film 500 nm thick on a mirror, with no reflection at its front, absorbs 11.4 by direct transitions. With only the radiative loss of a perfect absorber with that gap, a film's efficiency would be 16.8%."]}, "run_times": {"this_property": ["HSE06 single point with band energies (9 atoms, 100 k-points, bands at 11 k-points): 54 s on 16 vCPUs (AMD EPYC).", "r²SCAN+rVV10 single point with independent-particle optics, 2 runs (9 atoms, 100 k-points): 28 s (1 k-point for the optics, 19 empty bands) and 4.9 min (42 empty bands) on 4 vCPUs (AMD EPYC).", "Together these used 36 vCPU-minutes."]}}